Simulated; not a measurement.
{"formula": "BaCaLa2Rh", "space_group": "P4/mmm", "property": "Bader charges", "method": {"name": "r²SCAN, with Bader's analysis of the density", "program": "our DFT code", "known_error": "In our tests on over 100 crystals, our DFT code's and VASP's mean charges of an element differed by 0.01 e in the median, and by about 0.3 e at most, in perchlorates, where our DFT code's match a calculation with all the electrons."}, "notes": ["A Bader charge is not an oxidation state: in a salt it's usually smaller, and in an alloy it also counts how the atoms share the space.", "Our own script averages the atoms' charges, and gives any maximum of the density on a bond between two like atoms of a non-metal or metalloid to those atoms.", "Electrons between the atoms, as in an electride, count as an atom's unless the density has a maximum there."], "values": {"mean_charges_e": {"Ba": 0.56, "Ca": 1.18, "La": 0.38, "Rh": -2.5}, "mean_basin_volumes_Å3": {"Ba": 42.3, "Ca": 20.0, "La": 43.0, "Rh": 44.7}}, "structure": {"cell": {"a": 5.636, "c": 6.078}, "sites": [["Ba", "1a", 0, 0, 0], ["Ca", "1c", 0.5, 0.5, 0], ["La", "2e", 0, 0.5, 0.5], ["Rh", "1d", 0.5, 0.5, 0.5]], "relaxed_in": "r²SCAN", "starting_structure": "a calculated one from the Alexandria database"}, "ground_state": {"method": "r²SCAN", "program": "our DFT code", "energy_above_hull_meV_per_atom": 61, "magnetic_order": "none"}, "run_times": {"this_property": ["Our DFT code, r²SCAN single point with Bader charges (5 atoms, 490 k-points): 20 s on 4 vCPUs (AMD EPYC)."]}}